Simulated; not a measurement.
{"formula": "Mn2ZrSe4", "space_group": "P4_122", "property": "band gap", "method": {"name": "HSE06, without phonons or spin–orbit coupling", "program": "dft", "known_error": "In our tests on eight chalcogenides of divalent manganese, HSE06 missed the measured gap by 0.3 eV on average, and was about 1 eV too narrow in the one oxide."}, "notes": ["The least direct gap is taken within one spin.", "HSE06 can hold up moments and open a false gap in a compound that is really a metal, as many with one d electron or a mixed valence are.", "The remaining notes are on the crystal's structure and ground state.", "r²SCAN can choose the wrong magnetic order, or give one to a crystal that really has none."], "caution": "The crystal's structure or ground state is in some doubt; see the notes after the results.", "structure": {"cell": {"a": 7.847, "c": 11.012}, "sites": [["Mn", "4a", 0, 0.2483, 0], ["Mn", "4c", 0.2484, 0.2484, 0.375], ["Zr", "4b", 0.5, 0.2364, 0], ["Se", "8d", 0.0125, 0.2485, 0.7557], ["Se", "8d", 0.2533, 0.4865, 0.9946]], "relaxed_in": "r²SCAN", "starting_structure": "a calculated one from the Alexandria database"}, "values": {"band_gap_eV": 0.91, "gap_type": "between opposite spins", "valence_top_at": "Γ", "conduction_bottom_at": "Γ", "least_direct_gap_eV": 1.04, "least_direct_gap_at": "Γ"}, "ground_state": {"method": "r²SCAN", "program": "dft", "energy_above_hull_meV_per_atom": 44, "band_gap_eV": 0.27, "magnetic_order": "ferrimagnetic"}, "notes_on_the_results": {"notes": ["The valence top is in the spin of the positive moments, and the conduction bottom in the other.", "The remaining notes are on the crystal's structure and ground state.", "Calculated moments can open a gap as narrow as this crystal's in one that is really a metal, as r²SCAN's do in TaSe₂, though a real gap may also be wider."]}, "run_times": {"this_property": ["HSE06 single point with band energies, 2 runs (28 atoms, 18 k-points, bands at 4 k-points, spin-polarised): 3.7 to 4.5 min each on 32 vCPUs (Intel Xeon).", "PBEsol+U single point, 2 runs (28 atoms, 4 k-points, spin-polarised): 16 s each on 4 vCPUs (AMD EPYC).", "PBEsol+U search for the lowest filling of the orbitals (28 atoms, 4 k-points, spin-polarised, light settings): 20 s on 4 vCPUs (AMD EPYC).", "Together these used 4.4 vCPU-hours."]}}